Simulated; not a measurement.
{"formula": "Co3NiSi8", "space_group": "Pm-3m", "property": "dilute substitutional solute", "of": {"solute": "As"}, "method": {"name": "r²SCAN supercell, relaxed in a fixed cell and corrected for its strain", "program": "dft", "known_error": "In pure non-magnetic metals, plain r²SCAN missed 22 measured heats of solution by 0.13 eV on average and up to 0.5, 32 changes of volume by 0.6 Å³ and up to 3.8, with transition metals' the worst, and 18 bindings with a vacancy by 0.07 eV and up to 0.2, and all three heats at saturation were 0.3 to 0.7 eV too high; no compound was checked."}, "notes": ["One atom of As took the place of one of Si or Ni or Co in a supercell of 96 atoms that repeats every 10.6 Å, and the atoms were relaxed in the fixed cell. Each of three unlike sites was calculated.", "No site between the atoms was calculated. Each relaxation kept its starting symmetry, so a lower form with less would have been missed. Zero-point motion and the entropy of vibrations are left out."], "structure": {"cell": {"a": 5.324}, "sites": [["Co", "3c", 0, 0.5, 0.5], ["Ni", "1a", 0, 0, 0], ["Si", "8g", 0.2521, 0.2521, 0.2521]], "relaxed_in": "r²SCAN", "starting_structure": "an ordered model of a disordered alloy, made by putting other elements into a structure from the Materials Project or the Crystallography Open Database and relaxing it with the learned potential PET-OMat"}, "values": {"replaces": "Si", "heat_of_solution_from_its_element_eV": 0.57, "chemical_potential_of_the_replaced_atom_for_that_heat_from_its_element_eV": -0.3, "heat_of_solution_at_saturation_eV": 0.73, "change_of_volume_Å3_per_solute_atom": 3.1, "strongest_binding_with_a_neighbouring_vacancy_eV": 0.36, "that_vacancy_is_of": "Si"}, "ground_state": {"method": "r²SCAN", "program": "dft", "energy_above_hull_meV_per_atom": 0, "magnetic_order": "none"}, "notes_on_the_results": {"notes": ["Its heat of solution on Si is 0.57 eV, counted from black As (space group Cmce, not its usual form). That is for the growth of the host that favours the solute most, with a chemical potential, counted from the element at 0 K, of −0.30 eV for Si, in equilibrium with solid CoNiSi₄ from the Materials Project and solid CoSi from the Materials Project. It would be 1.46 eV on Ni and 1.96 eV on Co, in the growth that favours each. So those differences aren't site preferences. In a growth in which the host is poorest in Si, the As prefers the site of Si to that of Ni by 1.67 eV. In a growth in which the host is poorest in Ni, the As prefers the site of Si to that of Ni by 0.59 eV. In a growth in which the host is poorest in Co, the As prefers the site of Si to that of Ni by 0.76 eV. At saturation the heat on Si is 0.73 eV, with chemical potentials, counted from the elements at 0 K, of −0.16 eV for As and −0.30 eV for Si, in equilibrium with solid CoNiSi₄ from the Materials Project, solid CoAs₃ from the Materials Project and solid CoSi from the Materials Project. The higher that is, the less dissolves.", "Relaxing moves the nearest atoms: 3 Co by under 0.01 Å on average; 1 Ni by 0.02 Å outwards; 6 Si by 0.06 Å outwards on average. By the cell's stress and the host's bulk modulus, each atom of As would swell the crystal by 3.1 Å³, or 25% of a mean atom's volume. No moment was put on the solute.", "Its binding energy with a vacancy of Si at 2.68 Å is 0.36 eV, so they attract. There the As, which is on Si, moves 0.04 Å towards the empty site. With other neighbours it is 0.35 eV for Si at 2.64 Å, 0.25 eV for Ni at 2.32 Å and 0.21 eV for Co at 2.30 Å. Each is counted from the solute and the vacancy in cells of their own, with every cell corrected for its strain. A lone vacancy takes 1.78 eV on Co, 1.78 eV on Ni and 2.08 eV on Si, in the growth for which the heat of solution is given."]}, "run_times": {"this_property": ["Choice of a supercell: 3 s on 16 vCPUs (AMD EPYC).", "r²SCAN single point, 3 runs (12 atoms, 1,024 k-points): 12 to 16 s each on 4 vCPUs (AMD EPYC), summing to 41 s.", "r²SCAN single point, 20 runs: from 41 s (96 atoms, 3×3×3 k-mesh, spin-polarised) to 6.0 min (95 atoms, 128 k-points) on 16 vCPUs (AMD EPYC), summing to 51 min.", "r²SCAN relaxation in a fixed cell, 20 runs (3×3×3 k-mesh): from 33 s (96 atoms, 4 steps) to 2.6 min (95 atoms, 5 steps) on 16 vCPUs (AMD EPYC), summing to 28 min.", "Together these used 21 vCPU-hours.", "Its runs, timed or not, include those on the perfect crystal, but not any shared ones behind its elements' energies and its competing phases."]}}